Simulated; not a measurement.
{"property": "core-level binding energies and their shifts (XPS)", "surface": "bare monoclinic ZrO₂(-111)", "species": "B2H6 (diborane), after a reaction on the surface. 1 of its B is bonded to 1 O of the surface; 3 of its H are each bonded to 1 Zr of the surface; 1 of its B is bonded to 1 Zr of the surface. It has rearranged. Within the adsorbate 1 B–H bond opened.", "structure_from": "r²SCAN+rVV10 in our DFT code relaxed it, after a search with a learned potential. That search was for the whole adsorbate and met this product on the way, so other products may lie lower, and the barrier to it wasn't calculated. In that functional it lies at -1.77 eV from the clean slab and the free adsorbate.", "series": ["Core levels of the products of the adsorption of B2H6 on bare oxides, changing the oxide", "Core levels of the products of the adsorption of B2H6 on monoclinic ZrO₂(-111), changing how the surface is ended"], "slab": "The slab was cut from the bulk crystal, with 3 trilayers, of which the lowest is held. Its back is bare and relaxed. Here its cell has 72 O, 36 Zr, 2 B and 6 H in all, on 1.33 nm², which makes 0.75 of the added species per nm².", "definition": "A binding energy is the energy that takes one electron out of that atom's core shell, with the other electrons relaxed and the nuclei held, as in the main line of an X-ray photoelectron spectrum (XPS). It counts from the clean face's vacuum level, with the substrate's own lines held where they are on the clean face, as spectra are aligned in practice. A measured spectrum counts from the sample's Fermi level, and so lies several eV lower, so it's the distances between the lines here, the substrate's included, that compare with one. A shift is this line less the other, so that a positive one is a higher binding energy. Its initial-state part is the change in the depth of the shell's Kohn–Sham level without a hole, and its final-state part is the rest, which is negative where the hole is better screened. Satellites, multiplets and vibrations are left out.", "method": "Plane-wave PAW DFT in VASP 6.6.1, in r²SCAN, HSE06 and PBEsol, all on that one structure, with a cutoff of 450 eV, real-space projectors, Gaussian smearing of 0.05 eV, the Γ point, and the Coulomb kernel cut off across the vacuum. The PAW files are O, Zr_sv, B and H. Each energy is the difference of two self-consistent total energies, with and without the hole (ΔSCF). The hole is spherical and has no spin, and the rest of the core is frozen. The runs have no spin. The electron leaves the slab. Our own classical correction turns the thin slab, with a hole in every cell, into a thick solid with one hole. It treats the hole as a charge in a layered dielectric (after Komsa and Pasquarello, Phys. Rev. Lett. 110, 095505, 2013), whose permittivity is the slab's own answer to a field in r²SCAN. With a hole the bands' fillings are held, with few or no empty bands, so VASP's warnings of too few bands and of their order are expected. The energy is minimised until a step gains under 3 meV, or for at most 16 steps (twice, if those still gain over 30), in PBEsol from the ground state's orbitals, and then in each other functional from the last one's. That aims at the state which grows out of the ground state, though where the hole pulls an empty level down, electrons can drift into it. Charges are Bader's, from critic2, and count the hole's own. They're only a rough guide to a shift, since a hole makes its atom's basin swell, and the border between two atoms of one element moves easily. So a species' gain of Bader electrons overstates what the hole draws from the slab, most of all where its atom is bonded to the surface. A bond here is a distance within about 0.4 Å of the sum of two covalent radii.", "scale": "The calculation gives only differences, so each functional is made to match one measured line of each element, which no shift depends on: B 1s at 199.98 eV in BCl3 gas (as given by Beach, 1985); Zr 3d5/2 at 178.8 eV from the Fermi level in zirconium (as given by the X-Ray Data Booklet), with HSE06 made to match r²SCAN on ZrCl4 gas instead; O 1s at 539.9 eV in H2O gas (as given by Ozaki et al., 2016). ", "known_errors": "Our lab check was on OH, water and small molecules on oxides, half of them on TiO₂. r²SCAN missed 14 measured shifts between two lines of one element in one sample by 0.30 eV on average, or 11% of their mean size (HSE06 by 0.31 eV and PBEsol by 0.29 eV), and by 1.1 at most, and had the right sign in 14 of the 14 of 0.2 eV or more. It missed 4 distances between lines of unlike elements by 0.34 eV on average, or 0.16% (HSE06 by 0.26 eV and PBEsol by 0.53 eV), and by 0.5 at most. That met our own marks. It had no case like this one, with such a species on this sort of substrate, so these values' errors may be larger. A transition metal's own line in a compound is less sure: r²SCAN missed 6 measured shifts of Ti, Cr, Fe and Co between gases by 0.45 eV on average, or 18% (HSE06 by 0.30 eV). The scale of Zr is set in a metallic crystal, and carries over to other materials less well. On such scales r²SCAN's binding energies of gases were off from measurements by -0.1 to +0.1 eV for Sn, -1.2 to -0.3 eV for Ti, -1.1 to -0.3 eV for Cr, +0.3 to +0.4 eV for Fe and +0.2 to +0.9 eV for Co (at most 0.3%), and no other element was tested. A distance between such a line and another element's has that error too, and shifts between like compounds should be surer. On the molecules by which we chose the PAW files, r²SCAN's shifts differed on average from those of all-electron PySCF, whose whole core relaxes, by 0.10 eV for B (3%; 5 molecules; 0.12 eV in the final-state part alone), 0.05 eV for Zr (2%; 4 molecules; 0.05 eV in the final-state part alone) and 0.03 eV for O (2%; 8 molecules; 0.05 eV in the final-state part alone). In tests on a few insulators and semiconductors, a line moved by 0.03 eV on average and 0.16 at most with the holes twice as far apart, at the same coverage (21 holes, in PBEsol); by 0.03 eV on average and 0.10 at most with a thicker slab (9 holes, in PBEsol); by 0.01 eV on average and 0.08 at most with a finer k-mesh (15 holes, in PBEsol); by 0.03 eV on average and 0.13 at most with a cutoff of 600 eV and exact projectors (9 holes, in r²SCAN). Between our thin slabs of one compound, the distance of the substrate's own lines from each other varies by up to about 0.4 eV (0.7 in SrTiO₃). No shift of a surface species from a free molecule was checked against measurements, and such a one also has the error of the face's vacuum level. The lines are for this coverage, and include the field of the species in the other cells. In three PBEsol tests outside metals, a quarter of the coverage moved a line by 0.14 to 0.37 eV, or 14 to 27% of the species' change to the vacuum level. A line also depends on its structure: bonds 0.02 Å shorter moved one molecule's Hf 4f by 0.22 eV.", "substrate": {"about": "Its own lines are of a hole on one atom near the clean slab's middle, which is only 4 Å under its outermost atoms, moved by their initial-state shifts to the mean of that element's atoms there.", "binding_energy_eV": {"Zr 3d5/2": {"r²SCAN": 186.73, "HSE06": 186.76, "PBEsol": 186.43}, "O 1s": {"r²SCAN": 535.15, "HSE06": 535.18, "PBEsol": 535.34}}, "standard_deviation_of_those_atoms'_levels_in_r²SCAN_eV": {"Zr": 0.09, "O": 0.29}, "electronic_permittivity_in_the_slab's_middle_in_r²SCAN": 4.9, "change_of_the_vacuum_level_from_the_clean_face's_in_r²SCAN_eV": 0.35}, "lines": [{"line": "B 1s", "atom": "B1", "which_is": "B in B2H6, bonded to 3 H, and to O of the surface", "atoms_like_it_with_itself": 1, "bond_lengths_ang": {"H": [1.19, 1.27, 1.43], "surface O": [1.39]}, "height_over_the_clean_face's_outermost_heavy_atom_ang": 1.3, "binding_energy_eV": {"r²SCAN": 195.44, "HSE06": 195.39, "PBEsol": 195.58}, "shifts": [{"from": "free B2H6's B bonded to 4 H and B", "eV": {"r²SCAN": -1.36, "HSE06": -1.25, "PBEsol": -1.43}, "initial-state_part_in_r²SCAN_eV": 0.49, "final-state_part_in_r²SCAN_eV": -1.85}], "in_r²SCAN": {"bader_charge_without_and_with_the_hole_e": [1.96, 0.7], "species'_gain_of_bader_electrons_with_the_hole": 0.52, "correction_for_the_hole's_images_already_included_eV": 2.47}}, {"line": "B 1s", "atom": "B2", "which_is": "B in B2H6, bonded to 4 H, and to Zr of the surface", "atoms_like_it_with_itself": 1, "bond_lengths_ang": {"H": [1.19, 1.21, 1.24, 1.28], "surface Zr": [2.71]}, "height_over_the_clean_face's_outermost_heavy_atom_ang": 1.3, "binding_energy_eV": {"r²SCAN": 193.39, "HSE06": 193.29, "PBEsol": 193.61}, "shifts": [{"from": "free B2H6's B bonded to 4 H and B", "eV": {"r²SCAN": -3.41, "HSE06": -3.35, "PBEsol": -3.4}, "initial-state_part_in_r²SCAN_eV": -1.21, "final-state_part_in_r²SCAN_eV": -2.2}], "in_r²SCAN": {"bader_charge_without_and_with_the_hole_e": [1.75, -0.04], "species'_gain_of_bader_electrons_with_the_hole": 0.23, "correction_for_the_hole's_images_already_included_eV": 2.47}}, {"line": "Zr 3d5/2", "atom": "Zr3", "which_is": "surface Zr bonded to 6 O and 2 H, and to B of the species", "atoms_like_it_with_itself": 1, "bond_lengths_ang": {"O": [2.09, 2.13, 2.15, 2.17, 2.17, 2.24], "H": [2.27, 2.27], "species B": [2.71]}, "height_over_the_clean_face's_outermost_heavy_atom_ang": -1.3, "binding_energy_eV": {"r²SCAN": 186.8, "HSE06": 186.84, "PBEsol": 186.46}, "shifts": [{"from": "the substrate's own line", "eV": {"r²SCAN": 0.07, "HSE06": 0.07, "PBEsol": 0.04}, "initial-state_part_in_r²SCAN_eV": 0.05, "final-state_part_in_r²SCAN_eV": 0.02}], "in_r²SCAN": {"bader_charge_without_and_with_the_hole_e": [2.62, 2.65], "correction_for_the_hole's_images_already_included_eV": 2.17}}, {"line": "O 1s", "atom": "O4", "which_is": "surface O bonded to 2 Zr, and to B of the species", "atoms_like_it_with_itself": 1, "bond_lengths_ang": {"Zr": [2.13, 2.16], "species B": [1.39]}, "height_over_the_clean_face's_outermost_heavy_atom_ang": 0.0, "binding_energy_eV": {"r²SCAN": 535.89, "HSE06": 535.89, "PBEsol": 536.04}, "shifts": [{"from": "the substrate's own line", "eV": {"r²SCAN": 0.74, "HSE06": 0.71, "PBEsol": 0.7}, "initial-state_part_in_r²SCAN_eV": 0.0, "final-state_part_in_r²SCAN_eV": 0.74}], "in_r²SCAN": {"bader_charge_without_and_with_the_hole_e": [-1.47, -0.88], "correction_for_the_hole's_images_already_included_eV": 2.31}}, {"line": "Zr 3d5/2", "atom": "Zr5", "which_is": "surface Zr bonded to 6 O and H", "atoms_like_it_with_itself": 1, "bond_lengths_ang": {"O": [2.05, 2.07, 2.14, 2.16, 2.22, 2.26], "H": [2.17]}, "height_over_the_clean_face's_outermost_heavy_atom_ang": -0.9, "binding_energy_eV": {"r²SCAN": 186.75, "HSE06": 186.8, "PBEsol": 186.43}, "shifts": [{"from": "the substrate's own line", "eV": {"r²SCAN": 0.02, "HSE06": 0.04, "PBEsol": 0.0}, "initial-state_part_in_r²SCAN_eV": -0.02, "final-state_part_in_r²SCAN_eV": 0.04}], "in_r²SCAN": {"bader_charge_without_and_with_the_hole_e": [2.62, 2.65], "correction_for_the_hole's_images_already_included_eV": 2.19}}], "agreement_of_the_functionals": {"shifts_whose_sign_they_agree_on": 3, "shifts_whose_sign_they_disagree_on": 0, "other_shifts_within_0.1_eV_of_zero_in_one_or_more": 2, "their_mean_span": "0.07 eV, or 6% of the shifts' mean size"}, "clean_face's_top_atoms'_binding_energies_in_r²SCAN_eV": ["O bonded to 2 Zr, 0.0 Å deep: 534.21", "Zr bonded to 6 O, 1.4 Å deep: 186.75", "O bonded to 3 Zr, 0.4 Å deep: 534.88", "Zr bonded to 7 O, 1.4 Å deep: 186.50", "O bonded to 4 Zr, 2.1 Å deep: 535.05", "O bonded to 3 Zr, 0.9 Å deep: 534.73", "O bonded to 3 Zr, 2.5 Å deep: 534.99"], "structure": {"about": "In Å, with z along the outward normal. The atoms with lines are numbered, and the rest of the species and the slab's nearest atoms follow.", "cell_ang": [[11.97, 0.0, 0.0], [-4.981, 11.115, 0.0], [0.0, 0.0, 22.0]], "atoms": ["B1 0.00 0.00 0.00", "B2 1.71 1.70 0.02", "Zr3 1.94 2.46 -2.58", "O4 0.33 -0.58 -1.22", "Zr5 -1.38 0.31 -2.21", "H 1.54 2.86 -0.37", "H 0.51 1.32 0.24", "H 2.36 1.64 1.02", "H 0.21 -0.55 1.04", "H 2.13 0.99 -0.86", "H -1.17 0.49 -0.05", "O -0.36 -0.62 -3.72", "O -0.06 1.89 -2.41", "O 2.37 0.47 -3.23", "Zr 1.42 -1.50 -2.81", "O -3.13 0.36 -3.43", "O 3.13 4.05 -3.39", "O 0.78 4.28 -2.43", "O 3.98 2.07 -1.95", "O -2.45 2.20 -1.75", "O 1.56 2.41 -4.78", "O -2.50 -1.61 -1.80", "O 0.17 -3.09 -2.34", "O 3.22 -1.55 -1.75", "Zr 4.44 0.03 -2.44", "Zr 2.71 0.59 -5.32", "Zr -4.38 -1.23 -2.70", "Zr -1.23 3.72 -2.47", "Zr 2.87 4.02 -5.54", "Zr 5.04 3.98 -2.20", "Zr 2.02 5.95 -2.71", "O 4.01 2.16 -5.48", "Zr -4.32 2.29 -2.72"]}, "run_times": ["the ground state of a slab in VASP, in PBEsol and then r²SCAN and then HSE06, with its answer to a field (116 atoms): 1,957 s on 16 vCPUs (Intel Xeon).", "a core hole of a slab in VASP, in PBEsol and then r²SCAN and then HSE06, 5 runs (116 atoms): 1,237 to 2,109 s each on 16 vCPUs (AMD EPYC, Intel Xeon)."]}